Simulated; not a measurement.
{"formula": "Sr5In2As6", "space_group": "Pbam", "property": "effective masses", "method": {"name": "r²SCAN+rVV10 without spin–orbit coupling or phonons, as the bare bands' conductivity masses, averaged over each edge's carriers at 300 K", "program": "The DFT code and BoltzTraP2 26.3.1"}, "notes": ["A carrier's mass is the harmonic mean over directions.", "The distance to the next band is the least at one k-point, among the states within 0.1 eV of the edge.", "Coordinates of k are in the reciprocal axes of the conventional cell."], "caution": "Some of these results are doubtful; see the notes after them.", "structure": {"cell": {"a": 12.029, "b": 13.931, "c": 4.386}, "sites": [["Sr", "2a", 0, 0, 0], ["Sr", "4g", 0.0862, 0.2532, 0], ["Sr", "4g", 0.1758, 0.5145, 0], ["In", "4h", 0.1714, 0.7147, 0.5], ["As", "4g", 0.1623, 0.8224, 0], ["As", "4h", 0.0192, 0.4115, 0.5], ["As", "4h", 0.154, 0.0991, 0.5]], "relaxed_in": "r²SCAN+rVV10", "starting_structure": "a calculated one from the Alexandria database"}, "values": {"electron_mass_mₑ": 0.31, "electron_masses_by_direction_mₑ": {"along c": 0.23, "along b": 0.23, "along a": 1.1}, "electron_density_of_states_mass_mₑ": 0.57, "effective_density_of_conduction_states_at_300_K_per_cm3": 1.1e+19, "conduction_bottom_at": "near k = (0, 0.42, 0)", "distance_to_the_next_conduction_band_eV": 0.0, "hole_mass_mₑ": 0.52, "hole_masses_by_direction_mₑ": {"along c": 0.21, "along b": 1.1, "along a": 24}, "hole_density_of_states_mass_mₑ": 1.7, "effective_density_of_valence_states_at_300_K_per_cm3": 5.6e+19, "valence_top_at": "near k = (0, 0.42, 0)", "distance_to_the_next_valence_band_eV": 0.0}, "ground_state": {"method": "r²SCAN+rVV10", "program": "dft", "energy_above_hull_meV_per_atom": 0, "magnetic_order": "none"}, "notes_on_the_results": {"notes": ["The gap of these bands, 0.42 eV, is well under HSE06's with spin–orbit coupling, 0.74, so a light band's mass is probably too light.", "The remaining notes are on the crystal's structure and ground state.", "In r²SCAN+rVV10, a gap as narrow as this crystal's is often half the real one, or less."], "on_the_method": {"known_error": "These bands' gap is far from HSE06's, which our tests don't cover, and a light band's mass can then be off by a factor of two or more."}}, "run_times": {"this_property": ["r²SCAN+rVV10 single point with band energies, 6 runs (26 atoms, 40 k-points): from 31 s (bands at 24 k-points) to 89 s (bands at 320 k-points) on 16 vCPUs, summing to 6.2 min.", "BoltzTraP2, band interpolation and Boltzmann transport (26 atoms, 6 bands, 489 irreducible k-points): 6 s on 4 vCPUs (AMD EPYC).", "Together these used 1.7 vCPU-hours."]}}